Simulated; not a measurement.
{"step": "SiI3OCH(CH3)2* → CH3CH(CH3)O* + SiI3*", "face": "C54-TiSi₂(111)", "about": "Part of a network of reactions for the thermal atomic layer deposition of TiSi2 on itself. The slab was cut from the crystal at rev-vdW-DF2's lattice (a = 4.805, b = 8.267, c = 8.541 Å), and is 6.9 Å thick, with its lowest 42% of atoms held and Si outermost. In rev-vdW-DF2 it had the lowest surface energy of 26 endings of 9 low-index faces that aren't polar, each in its smallest cell, at chemical potentials midway between those of the film's equilibria with its two neighbouring solids. In rev-vdW-DF2's tests of this slab with Cl, CO and an adatom, a finer k-mesh than the energies' moved an energy of adsorption by up to 0.01 eV (1.1%), a wider cell (where the site was the same) by 0.006 eV (0.5%), and more held layers by 0.04 eV (3.5%), where the percentages are of those energies' mean size. The film is taken to be this form of the crystal, though it may grow in another, or be amorphous.", "method": "Plane-wave PAW DFT in our DFT code. rev-vdW-DF2 made the structures and vibrations, from starts that learned potentials proposed, and r²SCAN+rVV10, optB88-vdW and RPBE are single points on those structures. optB88-vdW is close kin to rev-vdW-DF2, so their agreement shows little, and RPBE has no dispersion, so it binds large fragments too weakly. A star marks what is adsorbed. Each fragment is alone in its cell on a clean face, where a film that grows is crowded and rough. Energies are electronic, with no zero-point energy unless they say so. The slab is Ti24Si48, with its lowest 30 atoms held, in a cell of 1.36 nm² by 27.5 Å, with a dipole correction. Its k-mesh is 2×2 shifted for structures and 3×3 for energies, which are extrapolated from a Gaussian smearing of 0.2 eV. Each energy had a search for lower electronic states. rev-vdW-DF2's also tested for a magnet, and the other methods have spin only where it found one. Wavenumbers are with the slab held still, so by the reduced mass the stretch of a bond to one of its atoms is too low, by up to about half where that atom is much the lighter. Reactants and products are each at their lowest found, and apart, from runs that aren't among those timed here. For a metal complex that any cycle doses, a whole silane, H2, O2, O3 and N2O, that is only among the forms in which it lands from the gas. Free molecules and solids were relaxed in rev-vdW-DF2 too, in cells and meshes of their own, and each method has one cutoff for them and the slab. Atoms count as bonded within 1.22 times the sum of their covalent radii plus 0.1 Å, and hollows of different stacking aren't told apart.", "search": "The learned potential PET-MAD began 36 scans and 80 guesses with the bonds half made, and refined the lowest. Another learned potential climbed from 32 copies of the lowest tops. DFT tried 2 of the lowest paths, and a lower one may exist. Moves between sites and conformers are taken to be faster than the step. One calculator jumped between all these structures, which is the likely cause of any warning on its trajectory's energy.", "known_errors": ["Against 15 barriers of small molecules on Ru, Rh, Ir and NiAl, derived from measurements (three are those of functionals that match molecular beams, one of them RPBE), the mean absolute error was 0.41 eV (46% of the mean size) in rev-vdW-DF2, 0.50 (55%) in r²SCAN+rVV10, 0.35 (39%) in optB88-vdW and 0.16 (18%) in RPBE. On average rev-vdW-DF2 put the 7 from the gas 0.56 eV (77%) too low, the 5 splittings on the surface 0.29 eV (31%) too low and the 3 recombinations 0.28 eV (22%) too high. In rev-vdW-DF2, 29 differences between them of over 0.2 eV (0.87 on average) were 58% off, and 86% had the right sign. So rev-vdW-DF2 missed our pass mark (0.2 eV and 25%, with differences under 50% off and 85% right in sign). RPBE met it. Trends between faces are barely tested. No measured case had a halogen, a precursor or a large ligand, or was on Mo or a silicide.", "A random 162 steps were searched again on PET-MAD alone, about three times as hard and from another seed. In rev-vdW-DF2 its top was over 0.1 eV lower (about 14% of a typical barrier) in 24, and that much higher in 11. Only 10 of the lower ones were converged saddles that lead to the products, and those were at most 0.5 eV lower.", "As a test of the program alone, VASP made r²SCAN+rVV10 single points on the same structures for 1099 steps of smaller fragments without spin. Its barriers differed from our DFT code's by a mean 0.004 eV (0.6% of their mean size), and by at most 0.03."], "outcome": "On the lowest proposed path DFT couldn't converge this step's saddle, so the barrier is only an estimate, which may be too high or too low. The top is no stationary point: DFT relaxed it with its reacting coordinates held where PET-MAD's path was highest, and with springs on any other bond within the adsorbate that was about to part. ", "reaction_energy_eV": {"rev-vdW-DF2": -0.78, "r²SCAN+rVV10": -0.68, "optB88-vdW": -0.67, "RPBE": -0.38, "range": "0.40 eV, 64% of their mean size (0.11 eV without RPBE)", "signs": "agree"}, "in_rev-vdW-DF2": {"apart": {"SiI3OCH(CH3)2*": "I to 1 Ti", "CH3CH(CH3)O*": "O to 1 Si and 1 Ti", "SiI3*": "I to 1 Si; Si to 1 Si and 1 Ti"}, "at_the_top": {"bonds_to_the_slab_Å": {"O11–Si(s)": [1.8], "Si12–Si(s)": [2.49], "I13–Ti(s)": [3.12], "I15–Ti(s)": [2.98], "I15–Si(s)": [3.02]}, "own_bonds_Å": {"C1–C5": 1.51, "C5–C7": 1.52, "C5–O11": 1.48, "O11–Si12": 2.22, "Si12–I13": 2.62, "Si12–I14": 2.58, "Si12–I15": 3.0}, "bader_charge_e": -1.06, "bader_charges_e": {"C1": 0.02, "C5": 0.43, "C7": 0.01, "O11": -1.31, "Si12": 0.88, "I13": -0.37, "I14": -0.38, "I15": -0.4}, "work_function_eV": {"clean": 4.68, "with_it": 4.59}, "d_band_centre_of_the_bonded_atoms_when_clean_eV": 1.13, "largest_move_of_a_slab_atom_Å": 0.73, "wavenumbers_cm-1": "137i 23 29 36 40 49 57 62 74 87 90 122 127 136 157 195 257 284 325 335 385 409 485 776 884 900 913 1074 1125 1152 1316 1343 1349 1359 1407 1419 1431 1435 2920 2924 2948 2992 2999 3010 3014", "structure_Å": "C1 0.00 0.00 2.86; H2 -0.38 -1.02 2.67; H3 -0.36 0.68 2.07; H4 -0.43 0.35 3.81; C5 1.51 0.01 2.98; H6 1.79 -0.59 3.85; C7 2.07 1.41 3.15; H8 1.68 1.86 4.08; H9 3.16 1.42 3.21; H10 1.76 2.06 2.31; O11 2.18 -0.69 1.86; Si12 4.33 -1.04 2.32; I13 4.10 -3.63 2.06; I14 4.46 -0.95 4.89; I15 7.03 0.20 1.91; Si(s) 2.02 -0.70 0.07; Si(s) 4.44 -0.68 -0.15; Ti(s) 3.34 -2.99 -0.90; Ti(s) 6.28 0.85 -0.91; Si(s) 8.18 -0.73 -0.73"}}, "notes": ["SiI3OCH(CH3)2* is taken as it lands from the gas, with no full bond from its Si to the slab. A form with one may be much lower, and may be the one in which it lands on another face.", "In RPBE the reactant lies above the free molecule at this structure, so that method's rates here mean little."], "run_times": ["a search for a fragment's poses with the learned potential PET-MAD (87 atoms): 869 s on 16 vCPUs (AMD EPYC).", "a search for a step's saddles with the learned potential PET-MAD (87 atoms): 2,481 s on 16 vCPUs (AMD EPYC).", "rev-vdW-DF2 search for a saddle and its ends in our DFT code, with the learned potential PET-MAD choosing the steps (87 atoms): 5,818 s on 16 vCPUs (Intel Xeon).", "rev-vdW-DF2 relaxation of a slab in our DFT code (72 atoms): 25 s on 16 vCPUs (AMD EPYC).", "rev-vdW-DF2 single point on a slab in our DFT code, with a search for lower electronic states, 3 runs (72 to 87 atoms): 23 to 352 s each on 16 vCPUs (AMD EPYC).", "r²SCAN+rVV10 single point on a slab in our DFT code, with a search for lower electronic states, 2 runs (72 to 87 atoms): 139 to 147 s each on 16 vCPUs (AMD EPYC).", "optB88-vdW single point on a slab in our DFT code, with a search for lower electronic states, 2 runs (72 to 87 atoms): 52 to 63 s each on 16 vCPUs (AMD EPYC).", "RPBE single point on a slab in our DFT code, with a search for lower electronic states, 2 runs (72 to 87 atoms): 43 to 46 s each on 16 vCPUs (AMD EPYC).", "searches for saddles and their ends with a learned potential, and not DFT (87 atoms): 32 s on one shared H100.", "rev-vdW-DF2 force constants of an adsorbate by finite differences in our DFT code, 3 runs (87 atoms): 363 to 1,233 s each on 16 vCPUs (AMD EPYC, Intel Xeon)."]}